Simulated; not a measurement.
{"formula": "Tl2NpCl6", "space_group": "P2_1/c", "property": "a calculation that gave no result", "of": {"calculation": "harmonic phonons", "settings": {"functional": "r2SCAN", "listed": true}}, "method": {"name": "harmonic phonons, for the crystal as relaxed in r²SCAN+rVV10", "program": "dft"}, "notes": ["The remaining notes are on the crystal's structure and ground state.", "A partly filled 5f shell has several states in r²SCAN, and a calculation can end in one that is up to 0.1 eV per atom above the lowest, with another gap and another ranking of the magnetic orders.", "The ground state's moments on neptunium are the spins alone, without the orbital moments that spin–orbit coupling brings. The real moments on neptunium, and their order, may be quite different, or they may vanish.", "r²SCAN puts the filled 5f levels of neptunium too high and the empty ones too low, so the real gap may be much wider than r²SCAN's, as it was by 1.5 to 2 eV in our tests of three dioxides.", "With spin–orbit coupling a gap in r²SCAN+rVV10 is usually too narrow, so it needn't be nearer the real one than the gap without.", "r²SCAN+rVV10 can choose the wrong magnetic order, or give one to a crystal that really has none."], "caution": "The crystal's structure or ground state is in some doubt; see the notes after the results.", "structure": {"cell": {"a": 7.159, "b": 7.287, "c": 12.376, "beta": 124.49}, "sites": [["Tl", "4e", 0.2675, 0.0542, 0.7537], ["Np", "2a", 0, 0, 0], ["Cl", "4e", 0.184, 0.0052, 0.2513], ["Cl", "4e", 0.2354, 0.7086, 0.0309], ["Cl", "4e", 0.3269, 0.2061, 0.0338]], "relaxed_in": "r²SCAN+rVV10", "starting_structure": "a calculated one from the Alexandria database"}, "ground_state": {"method": "r²SCAN+rVV10", "program": "dft", "energy_above_hull_meV_per_atom": 0, "magnetic_order": "ferromagnetic", "kind_of_order_is_decided_in_this_method": false}, "notes_on_the_results": {"notes": ["It was stopped before it finished.", "The remaining notes are on the crystal's structure and ground state.", "The crystal's relaxation moved far from the starting structure.", "The magnetic order is undecided, since the lowest states are too close to rank with confidence. The spins lie 7.2 Å or more apart and hardly couple, so they would be paramagnetic at all but the lowest temperatures.", "The gap depends on the order: in r²SCAN+rVV10 and on the same k-points, another state, with opposed spins and no net moment, has a gap that is 0.07 eV wider."]}, "run_times": {"this_calculation": ["r²SCAN+rVV10 single point, 131 runs (spin-polarised): from 2.2 min (18 atoms, 64 k-points) to 56 min (36 atoms, 32 k-points) on 16 vCPUs, summing to 43 h.", "r²SCAN+rVV10 single point, 11 runs (spin-polarised): from 37 min (36 atoms, 32 k-points) to 2.0 h (144 atoms, 8 k-points) on 32 vCPUs (Intel Xeon), summing to 17 h.", "PBEsol+U single point, 4 runs (18 atoms, spin-polarised): from 27 s (12 k-points, light settings) to 2.8 min (24 k-points) on 4 vCPUs (Intel Xeon), summing to 6.2 min.", "PBEsol+U single point (18 atoms, 24 k-points, spin-polarised): 2.7 min on 16 vCPUs (Intel Xeon).", "PBEsol+U search for the lowest filling of the orbitals, 2 runs (18 atoms, 4 k-points, spin-polarised, light settings): 56 s to 3.2 min each on 4 vCPUs (Intel Xeon).", "PBEsol+U relaxation, 3 runs (18 atoms, spin-polarised): from 62 s (24 k-points, 2 steps) to 5.1 min (24 k-points, 15 steps) on 16 vCPUs (Intel Xeon), summing to 8.7 min.", "PBEsol+U single point with band energies, 2 runs (18 atoms, 72 k-points, spin-polarised): 23 s (bands at 15 k-points) and 25 s (bands at 39 k-points) on 16 vCPUs (AMD EPYC).", "PBEsol+U DFPT permittivity and Born charges with their ground state (18 atoms, 36 k-points, 96-point k-mesh for the field's response in a reduced basis, spin-polarised): 15 min on 16 vCPUs (Intel Xeon).", "phonopy, phonon spectrum and thermal properties from given force constants (18 atoms): 6 s on 4 vCPUs (AMD EPYC).", "Together these used 1239 vCPU-hours."]}}